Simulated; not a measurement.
{"formula": "Hf3Pt4", "space_group": "R-3", "property": "plasma frequency and Fermi velocity", "method": {"name": "r²SCAN", "program": "The DFT code and BoltzTraP2 26.3.1", "known_error": "In our tests on 28 metals, its plasma frequencies missed the measured ones by 13% in the median and were mostly too high, most of all in the magnets Fe and FeSn, at 1.7 and 2.6 times the measured."}, "notes": ["BoltzTraP2 interpolated the bands from 3442 irreducible k-points. The sums over the Fermi surface are at 300 K, without spin–orbit coupling. The plasma frequency is Drude's, unscreened. All electrons are taken to have one mean free path λ, which isn't calculated. Correlations that make electrons heavier are left out."], "structure": {"cell": {"a": 12.465, "c": 5.544}, "sites": [["Hf", "18f", 0.0438, 0.2177, 0.2227], ["Pt", "3a", 0, 0, 0], ["Pt", "3b", 0, 0, 0.5], ["Pt", "18f", 0.0528, 0.2673, 0.7087]], "relaxed_in": "r²SCAN", "starting_structure": "a calculated one from the Materials Cloud three-dimensional crystals database, as copied in the data set Massive Atomic Diversity"}, "values": {"plasma_frequency_eV": 2.75, "rms_fermi_velocity_1e5_m_per_s": 3.25, "resistivity_times_mean_free_path_1e-16_ohm_m2": 22.8, "lowest_plasma_frequency_eV": 2.48, "highest_plasma_frequency_eV": 3.23, "resistivity_times_mean_free_path_along_best_axis_1e-16_ohm_m2": 17.2, "resistivity_times_mean_free_path_along_worst_axis_1e-16_ohm_m2": 27.2}, "ground_state": {"method": "r²SCAN", "program": "dft", "energy_above_hull_meV_per_atom": 31, "magnetic_order": "none"}, "notes_on_the_results": {"notes": ["The plasma frequency is 2.48 eV in the ab plane and 3.23 along c, with a root mean square of 2.75. On their own k-mesh, these sums have 0.49 states per eV and atom at the Fermi level.", "The resistivity times λ is 27.2 × 10⁻¹⁶ Ω m² in the ab plane and 17.2 along c, with a harmonic mean of 22.8."]}, "run_times": {"this_property": ["r²SCAN single point with band energies, 13 runs (14 atoms, 175 k-points): from 19 s (bands at 62 k-points) to 75 s (bands at 861 k-points) on 16 vCPUs (AMD EPYC), summing to 11 min.", "BoltzTraP2, band interpolation and Boltzmann transport, 4 runs (14 atoms): from 3 s (7 bands, 62 irreducible k-points) to 8 s (8 bands, 1,128 irreducible k-points) on 4 vCPUs (AMD EPYC), summing to 18 s.", "BoltzTraP2, band interpolation and Boltzmann transport (14 atoms, 8 bands, 3,442 irreducible k-points): 30 s on 32 vCPUs (AMD EPYC).", "Together these used 3.1 vCPU-hours."]}}